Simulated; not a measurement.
{"formula": "Ca2FeNb2O8", "space_group": "C2/c", "property": "orbital make-up of the electronic states", "method": {"name": "r²SCAN+U (U = 2.5 eV on Fe), with Löwdin's projections of the states", "program": "our DFT code", "known_error": "In our tests on eleven compounds of Cr to Ni, VASP's U, which acts on other orbitals than our DFT code's, gave the d states 1 to 9 points more of the valence edge, in one made the lowest empty state another band's, and moved the d states' centre up by up to 0.4 eV and the anion's p down by up to 0.6 in the five where those were compared, while another choice of orbitals often changes a share by 10 to 60% of itself."}, "notes": ["Our DFT code projects the states on free atoms' orbitals, made orthogonal by Löwdin's method, and our own script averages over energy, so counts and shares are approximate.", "A shell's centre is the mean energy of the middle 80% of its filled states, over all its element's atoms, and its marks are the means around their 10% and 90% points. Its count includes its share of the bonds, so a formally empty shell has one too.", "What a shell has below the lowest energy that is counted, as in the 2s bands of N, O and F, is left out, so its count can be short.", "Energies are from the valence-band top, and states are counted down to −12 eV. A shell may have gaps between its marks, so its centre is a mean and needn't be a level. Weight in a distant band can pull a mark far out, and the centre too.", "The U lowers the filled states of the shell that it acts on and raises the empty ones, so these figures depend on its size.", "The shares of the highest filled and the lowest empty state are means over any states that are degenerate with them. Those within 0.3 eV can differ, since a flatter band nearby can outweigh that state.", "The rest of the states lies in shells that aren't named, such as most elements' outer s, or in no orbital, as between the atoms. Most metals' empty p shells aren't projected on, so their neighbours' counts and shares take in part of that weight.", "The empty d shell of Ca is projected on for the shares, and not for the counts.", "The d shell of Ca is wide enough to take in part of the neighbours' states, so its weight in the filled states can be too high.", "The remaining notes are on the crystal's structure and ground state.", "In our tests on oxides, the gap in r²SCAN with a U missed measured ones by 0.5 eV on average, and was about as often too wide as too narrow.", "r²SCAN+U can choose the wrong magnetic order, or give one to a crystal that really has none."], "caution": "The crystal's structure or ground state is in some doubt; see the notes after the results.", "values": {"filled_shells": {"Fe 3d": {"electrons_per_atom": 6.1, "centre_eV": -3.34, "lower_mark_eV": -5.9, "upper_mark_eV": -0.3}, "Nb 4d": {"electrons_per_atom": 2.5, "centre_eV": -4.98, "lower_mark_eV": -6.0, "upper_mark_eV": -3.1}, "O 2p": {"electrons_per_atom": 5.0, "centre_eV": -3.61, "lower_mark_eV": -5.7, "upper_mark_eV": -1.9}}, "shares_within_0.3_eV_of_the_valence_band_top_percent": {"Fe 3d": 90, "O 2p": 7, "Nb 4d": 2, "the rest": 1}, "shares_within_0.3_eV_of_the_conduction_band_bottom_percent": {"Nb 4d": 69, "O 2p": 16, "Fe 3d": 7, "Ca 3d": 3, "the rest": 5}, "shares_of_the_highest_filled_state_percent": {"Fe 3d": 92, "O 2p": 6, "Nb 4d": 1, "the rest": 1}, "shares_of_the_lowest_empty_state_percent": {"Nb 4d": 66, "O 2p": 16, "Fe 3d": 9, "Ca 3d": 2, "the rest": 6}, "other_spins_edge_below_the_valence_band_top_eV": 1.03, "other_spins_edge_above_the_conduction_band_bottom_eV": 0.13, "top_and_bottom_have_opposite_spins": false}, "structure": {"cell": {"a": 18.822, "b": 6.332, "c": 5.418, "beta": 91.99}, "sites": [["Ca", "8f", 0.2084, 0.1817, 0.2434], ["Fe", "4e", 0, 0.1428, 0.25], ["Nb", "8f", 0.1121, 0.3489, 0.751], ["O", "8f", 0.057, 0.1509, 0.5763], ["O", "8f", 0.0712, 0.377, 0.083], ["O", "8f", 0.1839, 0.4419, 0.504], ["O", "8f", 0.184, 0.1501, 0.8394]], "relaxed_in": "r²SCAN+U (U = 2.5 eV on Fe)", "starting_structure": "a calculated one from the Materials Project"}, "ground_state": {"method": "r²SCAN+U", "program": "our DFT code", "energy_above_hull_meV_per_atom": 89, "magnetic_order": "ferromagnetic", "kind_of_order_is_decided_in_this_method": false}, "notes_on_the_results": {"notes": ["The remaining notes are on the crystal's structure and ground state.", "The lowest calculated mixture of competing phases rests on the fitted energy of Fe, with which that metal's compounds are usually off by 0.1 eV for each of its atoms, and seldom by over 0.3. Alloys and other metal-rich compounds of Fe are left out in r²SCAN+U, and one of them might lower the mixture.", "The magnetic order is undecided, since the lowest states are too close to rank with confidence.", "The gap depends on the order: in r²SCAN+U and on the same k-points, another state, with opposed spins and no net moment, has a gap that is 0.08 eV wider.", "The electrons with a U may settle in several states, and this is the lowest that a search found in this cell."]}, "run_times": {"this_property": ["Our DFT code, r²SCAN+U single point with density of states, 2 runs (26 atoms, 80 k-points, 810-point k-mesh for the density of states, spin-polarised): 2.3 to 2.5 min each on 16 vCPUs (AMD EPYC).", "Of these, the runs added for the analysis of the shells (methods run: r²SCAN+U) used 40 vCPU-minutes.", "Of these, the runs added for the analysis of the band edges (methods run: r²SCAN+U) used 37 vCPU-minutes.", "A calculation may also rest on runs that weren't added for it."]}}